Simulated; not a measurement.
{"formula": "CaIrZnSn", "space_group": "C2/m", "property": "electric field gradients and quadrupole couplings", "method": {"name": "r²SCAN", "program": "dft", "known_error": "These runs use's own PAW data, which differ from the ground state's."}, "notes": ["The gradients are for atoms at rest. Vzz is the tensor's principal value of largest size. A coupling is the size of eQVzz/h, for the isotope's tabulated quadrupole moment Q (Stone, IAEA, INDC(NDS)-0833, 2021).", "Spin–orbit coupling is left out, which can move the gradients at and beside Ir and Sn. In our tests it moved some heavy elements' by next to nothing, and Bi's in Bi₂Se₃ by over half."], "caution": "Some of these results are doubtful; see the notes after them.", "values": {"sites": {"Ca": {"Vzz_1e21_V_per_m2": -3.69, "asymmetry": 0.79, "isotope": "43Ca", "quadrupole_coupling_size_MHz": 3.64, "highest_NQR_line_MHz": 0.728}, "Ir": {"Vzz_1e21_V_per_m2": 7.59, "asymmetry": 0.69, "Vzz_axis": "at 89° to its shortest bond (to Zn)", "isotope": "191Ir", "quadrupole_coupling_size_MHz": 150, "highest_NQR_line_MHz": 80.5}, "Zn": {"Vzz_1e21_V_per_m2": 8.84, "asymmetry": 0.05, "isotope": "67Zn", "quadrupole_coupling_size_MHz": 26.1, "highest_NQR_line_MHz": 7.82}, "Sn": {"Vzz_1e21_V_per_m2": 15.7, "asymmetry": 0.24}}}, "structure": {"cell": {"a": 10.744, "b": 4.313, "c": 7.295, "beta": 90.58}, "sites": [["Ca", "4i", 0.0668, 0, 0.2646], ["Ir", "4i", 0.2129, 0, 0.751], ["Zn", "4i", 0.3216, 0, 0.446], ["Sn", "4i", 0.3578, 0, 0.0586]], "relaxed_in": "r²SCAN", "starting_structure": "a calculated one from the Open Quantum Materials Database"}, "ground_state": {"method": "r²SCAN", "program": "dft", "energy_above_hull_meV_per_atom": 46, "magnetic_order": "none"}, "notes_on_the_results": {"notes": ["By Löwdin's projections in the DFT code, Ir's d orbitals hold 8.40 electrons, and dxy + dx²−y² − (dxz + dyz)/2 − dz² is −0.04, with z along the axis of Vzz. These counts move charge from anions to cations, so they compare only between sites with like neighbours, and to about 0.03 electron. A positive imbalance makes Vzz more positive, but uneven p orbitals, which aren't counted, often outweigh it.", "The gradient at Ir is less sure than the known error says.", "At Ca, Zn and Sn, a coarser mesh of k-points may change the gradient by up to a quarter, or by 0.04 × 10²¹ V/m² where it is small."]}, "run_times": {"this_property": ["r²SCAN single point with electric field gradients (8 atoms, 2,304 k-points): 80 s on 16 vCPUs (Intel Xeon).", "r²SCAN single point with electric field gradients on a coarser k-mesh as a check (8 atoms, 1,080 k-points): 2.2 min on 4 vCPUs (Intel Xeon).", "r²SCAN single point (8 atoms, 540 k-points): 19 s on 16 vCPUs (Intel Xeon).", "Together these used 35 vCPU-minutes."]}}